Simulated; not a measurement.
{"formula": "CsAgO", "space_group": "I4/mmm", "property": "point defect", "of": {"defect": "Ag on Cs's site"}, "method": {"name": "HSE06 supercell at one k-point, with the atoms held where r²SCAN+rVV10 left them after a search in PBEsol, and corrected for its size", "program": "VASP 6.6.1, with our DFT code for the band gap and the permittivities, and pydefect 0.10.1 for the correction"}, "notes": ["Charges from +2 to −2 were calculated, in a supercell of 48 atoms whose images lie 11.8 Å apart. There, at one mean-value k-point, away from Γ, VASP relaxed 17 defect structures with PBEsol, and then, with r²SCAN+rVV10, the best at each charge that the defect held. A relaxation stops, often at its first step in the second functional, once it is predicted to gain under 4 meV more in the first or 8 meV in the second, and that gain is counted. One that runs out of steps may have up to 50 meV left. The size correction (after Kumagai and Oba) uses a static permittivity of 6.4 to 7.0 by axis.", "VASP then ran HSE06 on four of the defect's structures and on the perfect cell, with the atoms held. Those are the states that were stable in r²SCAN or might become so, with any other spin that lay lowest in PBEsol but that neither of the two could hold, and the hybrid hasn't tested any other charge. The valence-band top is the perfect cell's highest level, moved by r²SCAN's step from its k-point to the true top, and the gap of 2.7 eV is HSE06's by our DFT code.", "An electron that might trap itself beside it wasn't sought.", "The remaining notes are on the crystal's structure and ground state.", "A measured crystal that otherwise matches it is reported with a distortion to a lower symmetry, which the calculated one lacks.", "r²SCAN+rVV10 puts Cu's and Ag's filled d levels too high, so such a compound's gap is typically 0.8 to 1.5 eV too narrow, and can close."], "caution": "Some of these results are doubtful; see the notes after them.", "structure": {"cell": {"a": 10.131, "c": 6.129}, "sites": [["Cs", "8i", 0.3036, 0, 0], ["Ag", "8h", 0.3572, 0.3572, 0], ["O", "8j", 0.2144, 0.5, 0]], "relaxed_in": "r²SCAN+rVV10", "starting_structure": "a measured one from the Crystallography Open Database"}, "values": {"stable_charges": null, "transition_levels": null}, "ground_state": {"method": "r²SCAN+rVV10", "program": "our DFT code", "energy_above_hull_meV_per_atom": 0, "magnetic_order": "none"}, "notes_on_the_results": {"notes": ["Its levels in HSE06 aren't settled, since the study in r²SCAN, with self-interaction taken out, traps a hole on it, and the hybrid binds it less than that study does, and by under 0.6 eV if at all, on a structure from that study.", "Counting from the valence-band top, the study from r²SCAN+rVV10's energies, in the same gap, has (+1/0) at 0.31 eV. That study's energy at a charge of +1 isn't plain r²SCAN's, whose self-interaction tends to spread a carrier. The trapped hole's energy is taken from its orbital, as calculated in the same structure without that carrier. Not all of that study's levels are settled.", "These further numbers aren't settled. By HSE06's own states, at +1, 0, −1 and −2, (+1/0) lies 0.05 eV above the valence-band top. The energy of so spread a hole depends on the cell. At its one k-point, the perfect crystal's highest filled level lies 0.18 eV below the valence-band top, and the hole gains up to 0.10 eV by exchange with itself.", "The remaining notes are on the crystal's structure and ground state.", "The crystal's relaxation began in space group I4/m with 12 atoms in the primitive cell, and ended within 0.03 Å of the higher symmetry of space group I4/mmm.", "Learned potentials relaxed some other structures of this formula and put them higher, and DFT didn't calculate them, so one may still be lower."], "on_the_method": {"known_error": "This sort of defect wasn't checked systematically, but donors' levels deeper than 0.1 eV were 0.3 eV from measured ones on average, and anion vacancies' 0.5 eV."}}, "run_times": {"this_property": ["Our DFT code, r²SCAN single point, 2 runs (12 atoms): 8 s (32 k-points) and 17 s (160 k-points) on 4 vCPUs (AMD EPYC).", "Our DFT code, r²SCAN single point with band energies, 2 runs (12 atoms, 32 k-points): 7 s (bands at 3 k-points) and 16 s (bands at 34 k-points) on 4 vCPUs (AMD EPYC).", "Our DFT code, HSE06 single point (12 atoms, 45 k-points): 41 s on 16 vCPUs (AMD EPYC).", "Our DFT code, r²SCAN single point with band energies (12 atoms, 81 k-points, bands at 4 k-points): 13 s on 4 vCPUs (AMD EPYC).", "Our DFT code, r²SCAN DFPT Γ-point phonons, permittivity and Born charges with their ground state (12 atoms, 45 k-points, further k-points of its own for the field's response): 34 s on 16 vCPUs (AMD EPYC).", "pydefect, finite-size charge corrections, 27 runs: 2 s each on 4 vCPUs, summing to 54 s.", "Its runs, timed or not, include those on the perfect crystal, and the semilocal search for the defect's structures."]}}